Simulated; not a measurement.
{"formula": "Cs2Sn2O3", "space_group": "I2_13", "property": "effective masses", "method": {"name": "r²SCAN+rVV10 without spin–orbit coupling or phonons, as the bare bands' conductivity masses, averaged over each edge's carriers at 300 K", "program": "The DFT code and BoltzTraP2 26.3.1", "known_error": "In our tests against HSE06 with spin–orbit coupling, r²SCAN's mean masses were 8% off for the electrons of 12 semiconductors and 13% off for the holes of nine, which were mostly too light."}, "notes": ["The distance to the next band is the least at one k-point, among the states within 0.1 eV of the edge.", "Spin–orbit coupling on its heavy atoms can change the masses markedly.", "Coordinates of k are in the reciprocal axes of the conventional cell.", "The remaining notes are on the crystal's structure and ground state.", "The gap in r²SCAN+rVV10 is typically 20 to 30% too narrow, by our tests."], "structure": {"cell": {"a": 8.91}, "sites": [["Cs", "8a", 0.2559, 0.2559, 0.2559], ["Sn", "8a", 0.021, 0.021, 0.021], ["O", "12b", 0.0111, 0, 0.25]], "relaxed_in": "r²SCAN+rVV10", "starting_structure": "a calculated one from the Alexandria database"}, "values": {"electron_mass_mₑ": 0.98, "electron_density_of_states_mass_mₑ": 1.8, "effective_density_of_conduction_states_at_300_K_per_cm3": 6e+19, "conduction_bottom_at": "near k = (0.89, 0, 0)", "distance_to_the_next_conduction_band_eV": 0.0, "hole_mass_mₑ": 0.37, "hole_density_of_states_mass_mₑ": 0.35, "effective_density_of_valence_states_at_300_K_per_cm3": 5.2e+18, "valence_top_at": "H", "distance_to_the_next_valence_band_eV": 1.34}, "ground_state": {"method": "r²SCAN+rVV10", "program": "dft", "energy_above_hull_meV_per_atom": 0, "magnetic_order": "none"}, "run_times": {"this_property": ["r²SCAN+rVV10 single point with band energies, 3 runs (14 atoms, 3×3×3 k-mesh): from 10 s (bands at 1 k-point) to 19 s (bands at 18 k-points) on 4 vCPUs (Intel Xeon), summing to 47 s.", "r²SCAN+rVV10 single point with band energies, 4 runs (14 atoms, 3×3×3 k-mesh): from 12 s (bands at 62 k-points) to 48 s (bands at 320 k-points) on 16 vCPUs (Intel Xeon), summing to 1.8 min.", "BoltzTraP2, band interpolation and Boltzmann transport (14 atoms, 4 bands, 148 irreducible k-points): 5 s on 4 vCPUs (AMD EPYC).", "Together these used 32 vCPU-minutes."]}}